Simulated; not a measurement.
{"formula": "Mn2ZrF8", "space_group": "C2/m", "property": "effective masses", "method": {"name": "r²SCAN+U without spin–orbit coupling or phonons, as the bare bands' conductivity masses, averaged over each edge's carriers at 300 K", "program": "The DFT code and BoltzTraP2 26.3.1"}, "notes": ["A carrier's mass is the harmonic mean over directions.", "The distance to the next band is the least at one k-point, among the states within 0.1 eV of the edge.", "The moments are held in their order, which a real crystal may have lost at 300 K. Another order, even of nearly the same energy, can halve or double a heavy mass.", "Values are capped at 50 mₑ. A heavier mass is only rough, and the interpolation's noise can make it far too light.", "These masses can depend strongly on the U, and with the same U two codes differed by a quarter in one of our tests. Real carriers in such a crystal may hop as small polarons, which are left out.", "The remaining notes are on the crystal's structure and ground state.", "In our tests on five chlorides and bromides, the gap in r²SCAN with a U was up to 1.5 eV too narrow. We have tested no fluoride, whose gap may be several eV too narrow.", "r²SCAN+U can choose the wrong magnetic order, or give one to a crystal that really has none."], "caution": "Some of these results are doubtful; see the notes after them.", "structure": {"cell": {"a": 9.397, "b": 7.16, "c": 4.411, "beta": 101.5}, "sites": [["Mn", "4i", 0.3651, 0, 0.6869], ["Zr", "2a", 0, 0, 0], ["F", "4i", 0.1481, 0, 0.7311], ["F", "4i", 0.4059, 0, 0.2228], ["F", "8j", 0.1195, 0.2059, 0.242]], "relaxed_in": "r²SCAN+U (U = 1.7 eV on Mn)", "starting_structure": "a calculated one from the Alexandria database"}, "values": {"electron_mass_mₑ": 13, "electron_masses_by_direction_mₑ": {"along b": 12, "normal to the bc plane": 12, "along c": 15}, "electron_density_of_states_mass_mₑ": 6.2, "effective_density_of_conduction_states_at_300_K_per_cm3": 3.9e+20, "distance_to_the_next_conduction_band_of_its_spin_eV": 0.01, "hole_mass_mₑ": 39, "hole_masses_by_direction_mₑ": {"at 10° from [10−1]": 22, "at 31° from [101]": "over 50", "along b": "over 50"}, "hole_density_of_states_mass_mₑ": 18, "effective_density_of_valence_states_at_300_K_per_cm3": 2e+21, "distance_to_the_next_valence_band_of_its_spin_eV": 0.09}, "ground_state": {"method": "r²SCAN+U", "program": "dft", "energy_above_hull_meV_per_atom": 61, "magnetic_order": "antiferromagnetic"}, "notes_on_the_results": {"notes": ["Holes: 21.8 mₑ at 10° from [10−1], 59 at 31° from [101] and 74 along b, with a harmonic mean of 39.4. Their density-of-states mass, with all bands and valleys, is 18.5 mₑ. At the edge's own wavevector, the next band of its spin lies 0.27 eV lower. Among the states within 0.1 eV of the edge, that vertical distance falls to about 0.09 eV.", "The magnetic cell is twice as large as the crystal's primitive cell. That folds the bands, so the next band can be the same one, brought from another wavevector.", "The remaining notes are on the crystal's structure and ground state.", "The crystal lies 61 meV per atom above another structure of this formula, one from our own calculations in space group I-42m."], "on_the_method": {"known_error": "We have no test on magnets or on bands as narrow as its electrons' and holes', whose masses depend strongly on the functional and the U, and whose real carriers often hop as small polarons."}}, "run_times": {"this_property": ["r²SCAN+U single point with band energies, 5 runs (22 atoms, 144 k-points, spin-polarised): from 13 s (bands at 1 k-point) to 84 s (bands at 320 k-points) on 16 vCPUs (AMD EPYC), summing to 3.9 min.", "BoltzTraP2, band interpolation and Boltzmann transport (22 atoms, 18 bands, 109 irreducible k-points): 8 s on 4 vCPUs (AMD EPYC).", "Together these used 62 vCPU-minutes."]}}